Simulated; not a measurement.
{"formula": "FeB", "space_group": "Pnma", "property": "barrier to an atom's migration", "of": {"atom": "B", "mechanism": "interstitial", "path": "the easiest that leads in all three directions"}, "method": {"name": "r²SCAN in a supercell, on paths from nudged elastic bands in the learned potential PET-OMat", "program": "The DFT code, with UPET 0.3.1 and ASE 3.30 for the paths", "known_error": ""}, "notes": ["The barrier is the least energy, above the lowest form of one isolated interstitial, at which the hops that were found join into one network in three directions. The energy to make the interstitial, its binding to other defects, and zero-point motion are left out.", "The supercell has 96 atoms and repeats every 8.1 Å, with the crystal's lattice held. The interstitial is neutral, since the crystal is a metal.", "The potential's own figures and the hops' lengths come from structures that the learned potential PET-OMat relaxed and DFT didn't. The potential was trained on PBE.", "The limiting hop is that of DFT's path, and needn't be the one that sets the potential's own barrier.", "The search follows a limited number of forms and hops, and can miss a lower path.", "Fixed settings of the search for hops, unless a run says otherwise: BFGS relaxes the defect's forms to 0.015 eV/Å or for 150 steps, whichever comes first. Each hop is first relaxed halfway along, in up to 5 of the roomiest ways past the atoms in between. Only hops that may bear on a barrier, and a few more, get a band, by one of those ways. Another way gets one only if its middle lies below that band's top, so a lower way can be missed. A band starts with 5 to 9 images between its ends, and has springs of 1 eV/Å² and the improved tangent. FIRE moves it to 0.3 eV/Å or for 25 steps, and then, with its top image climbing and looser limits for the others, to 0.04 eV/Å or for 80 steps. A band that passes a resting place is split there. A top image that hasn't settled is then moved on its own, by BFGS. A hop is given up if its ends relax to other places, if over 0.12 eV/Å is left on its top image, or if an atom jumps over 2.2 Å between images. In a larger cell BFGS relaxes each form and saddle to 0.01 eV/Å or for 110 steps, with a saddle kept from moving along its unstable mode, or along its band if none is found. It counts as lost there if its fastest atom's distance to one of its 4 nearest neighbours changes by over 0.3 Å. Any band still running 120 minutes into the search is stopped, and so is any relaxation at 180 minutes.", "Fixed settings of the denser bands in PET-OMat: up to 12 hops that still have no saddle, and may decide the easiest path or the barrier that was asked for, get such bands from two starts, and keep the lower. Those have 7 to 35 images between their ends, whatever number the run has set, and springs of 5 eV/Å². FIRE moves them whole for up to 250 steps, and only then do their top images climb, by BFGS. They are given up 220 minutes into the search, and in this potential the search's other two limits on time are 180 minutes longer than usual.", "Fixed settings of DFT's correction of a hop: it takes up to 10 quasi-Newton steps, which start from the potential's force constants and move no atom over 0.2 Å. They end once the next is predicted to change the energy by under 0.02 eV, or 0.06 after the last that is allowed, and that change is added. A saddle whose first forces reach 0.15 eV/Å (rms) is also tested by a step off it, if any step is left.", "The remaining notes are on the crystal's structure and ground state.", "A real form can lie above another if it is made at high pressure or temperature. DFT can also misrank two forms, as r²SCAN puts rutile above anatase, and hcp Co above bcc.", "r²SCAN puts the magnetic metals Cr, Fe and Co too low in energy beside many of their compounds, so one that has been made can seem unstable, most of all where that element is among its competing phases.", "r²SCAN can give a metal moments that are too large, or that the real one lacks, and can choose the wrong order."], "caution": "Some of these results are doubtful; see the notes after them.", "structure": {"cell": {"a": 5.488, "b": 2.926, "c": 4.05}, "sites": [["Fe", "4c", 0.1806, 0.25, 0.1207], ["B", "4c", 0.0357, 0.25, 0.6155]], "relaxed_in": "r²SCAN", "starting_structure": "a measured one from the Crystallography Open Database"}, "values": {"barrier_in_all_three_directions_eV": 1.52, "hops_calculated_in_DFT": [{"between": "two like interstitial sites", "length_Å": 1.96, "saddle_above_the_lowest_form_eV": 1.17}, {"between": "two like interstitial sites", "atoms_move_by_Å": [2.03, 1.92], "saddle_above_the_lowest_form_eV": 1.52}, {"between": "two like interstitial sites", "length_Å": 2.91, "direction": "along ⟨122⟩", "saddle_above_the_lowest_form_eV": 1.64}, {"between": "two like interstitial sites", "atoms_move_in_step": false, "atoms_move_by_Å": [2.75, 1.92], "saddle_above_the_lowest_form_eV": 1.64}, {"between": "two like interstitial sites", "atoms_move_by_Å": [2.46, 2.03], "saddle_above_the_lowest_form_eV": 1.85}], "neighbours_of_the_atom_that_moves_farthest": {"at_the_limiting_saddle": "2 B at 1.71 to 1.90 Å and 4 Fe at 1.89 to 2.01 Å", "nearest_other_atom_there": "B at 2.10 Å", "nearest_B_when_it_is_on_its_lattice_site": "2 at 1.78 Å"}, "by_the_learned_potential_alone": {"barrier_in_all_three_directions_without_size_correction_eV": 1.12, "energies_along_the_limiting_hop_without_size_correction_eV": [0.0, 0.12, 0.72, 0.94, 0.57, 0.14, 0.01], "limiting_hop_bows_by_Å": 0.4}}, "ground_state": {"method": "r²SCAN", "program": "dft", "energy_above_hull_meV_per_atom": 20, "magnetic_order": "antiferromagnetic"}, "notes_on_the_results": {"notes": ["As the potential relaxes it in this supercell, without DFT, the interstitial is at (0.39, 0.25, 0.46), with 4 B at 1.83 to 1.99 Å and 4 Fe at 1.87 to 1.92 Å.", "The barrier isn't corrected for the strain between the defect and its periodic copies, which is often worth 0.1 eV. The potential's correction, from a cell of 192 atoms (11.9 Å), wasn't applied, since the potential misses r²SCAN's energy for a form or saddle here by over 0.2 eV. The potential's own barrier is about the same in both cells, at 1.12 and 1.10 eV.", "The supercell's net moment is 0.6 μB with the interstitial at rest, and 0.6 at the saddle. Each was started from one pattern of spins, and other states of the spins or orbitals, which weren't searched, could shift the barrier.", "On the potential's interstitial and saddle, r²SCAN found forces of 0.47 eV/Å (rms). Relaxing them in r²SCAN moved atoms by up to 0.08 Å. That took 2 steps for the interstitial and 3 steps for the saddle.", "Of 20 candidate hops, the potential has a finished band for 15. The search dropped 2 of the 20 beforehand, for lying over about 5 eV halfway or for sliding to another resting place. Those with no finished band include one in which 2 atoms move, by 2.46 and 1.92 Å, whose roughly relaxed middle lies at 1.71 eV.", "The easiest path, which crosses the crystal along b, takes 1.17 eV, by a calculation that rests partly on structures which only the potential relaxed.", "To the potential this lattice is stretched, with a mean tension of 4.3 GPa, which can shift its own values. PET-OMat takes no spins as input, and learned mostly from parallel ones.", "In the supercell the potential has 0.94 eV for the saddle that limits its own easiest path, and on the same structures, with no atom moved, a second potential, MACE-MPA-0, has 0.76 eV.", "The remaining notes are on the crystal's structure and ground state.", "The crystal lies 20 meV per atom above another structure of this formula, one from the Materials Project in space group Cmcm.", "In its magnetic order, a distortion strains the crystal by up to 0.3% and shifts atoms by up to 0.04 Å, which is averaged out in the structure that is given."]}, "run_times": {"this_property": ["The learned potential PET-OMat, relaxations and nudged elastic bands for an interstitial's hops, then single points of the smaller cell in MACE-MPA-0 (97 atoms, at least 15 paths, minima and saddles relaxed again with 193 atoms): 2.5 h on 16 vCPUs (AMD EPYC).", "The learned potential PET-OMat, finite-difference Hessian to precondition DFT's steps, 6 runs (97 atoms): 70 s to 1.7 min each on 4 vCPUs (AMD EPYC), summing to 8.0 min.", "r²SCAN single point, 25 runs (97 atoms, 72 k-points, spin-polarised): 3.4 to 6.5 min each on 16 vCPUs (AMD EPYC), summing to 1.9 h.", "Together these used 71 vCPU-hours."]}}